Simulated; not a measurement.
{"formula": "Ba2MgS3", "space_group": "Pnma", "property": "Bader charges", "method": {"name": "r²SCAN+rVV10, with Bader's analysis of the density", "program": "our DFT code", "known_error": "In our tests on over 100 crystals, our DFT code's and VASP's mean charges of an element differed by 0.01 e in the median, and by about 0.3 e at most, in perchlorates, where our DFT code's match a calculation with all the electrons."}, "notes": ["Sites are numbered by element in the order of the structure's list, and are given only where an element's atoms differ by 0.05 e or more.", "A Bader charge is not an oxidation state: in a salt it's usually smaller, and in an alloy it also counts how the atoms share the space.", "Our own script averages the atoms' charges, and gives any maximum of the density on a bond between two like atoms of a non-metal or metalloid to those atoms.", "The remaining notes are on the crystal's structure and ground state.", "The gap in r²SCAN+rVV10 is typically 20 to 30% too narrow, by our tests."], "caution": "The crystal's structure or ground state is in some doubt; see the notes after the results.", "values": {"mean_charges_e": {"Ba": 1.48, "Mg": 1.65, "S": -1.54}, "charges_of_unlike_sites_e": {"S1": -1.51, "S2": -1.58, "S3": -1.52}, "mean_basin_volumes_Å3": {"Ba": 27.0, "Mg": 6.1, "S": 35.0}}, "structure": {"cell": {"a": 12.123, "b": 4.272, "c": 12.76}, "sites": [["Ba", "4c", 0.0104, 0.25, 0.1707], ["Ba", "4c", 0.1695, 0.25, 0.5146], ["Mg", "4c", 0.2532, 0.25, 0.7972], ["S", "4c", 0.1353, 0.25, 0.9476], ["S", "4c", 0.2771, 0.25, 0.2026], ["S", "4c", 0.4429, 0.25, 0.8576]], "relaxed_in": "r²SCAN+rVV10", "starting_structure": "a guess, made by putting other elements into another crystal's structure, and relaxing or resizing it with learned potentials"}, "ground_state": {"method": "r²SCAN+rVV10", "program": "our DFT code", "energy_above_hull_meV_per_atom": 13, "magnetic_order": "none"}, "notes_on_the_results": {"notes": ["The remaining notes are on the crystal's structure and ground state.", "Another structure of this formula, one from OQMD in space group Pnma too but with its atoms arranged differently, lies 13 meV per atom below the crystal."]}, "run_times": {"this_property": ["Our DFT code, r²SCAN+rVV10 single point with Bader charges (24 atoms, 81 k-points): 20 s on 16 vCPUs (AMD EPYC)."]}}